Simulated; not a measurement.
{"series": "Ir(MeCp)(cod)* + O* → Ir(cyclo[C(CH2)CHCHCHCH])(cod)* + OH* (MeCp is methylcyclopentadienyl, C6H7) (cod is 1,5-cyclooctadiene, C8H12) on Ir(111)", "what_changes": "the layer that covers the face", "about": "These values are gathered from the members' own records, and the series may have further members that aren't given here. A pair of members is compared in the methods that have both. The methods disagree on it if two put it in opposite orders, each by more than any stated margin, and it's otherwise too close to tell if one is within that margin. Signs are counted likewise. A percentage is null where the mean size is within the margin. Agreement between methods doesn't show that they're right.", "quantities": [{"quantity": "the top above the reactants, in eV", "methods_and_checks": ["Plane-wave PAW DFT. rev-vdW-DF2 made the structures and vibrations, from starts that learned potentials proposed, and r²SCAN+rVV10, optB88-vdW and RPBE are single points on those structures. optB88-vdW is close kin to rev-vdW-DF2, so their agreement shows little. RPBE has no dispersion, so it binds large fragments too weakly, to the slab and to each other. A star marks what is adsorbed. Energies are electronic, with no zero-point energy unless they say so. PET-MAD ran with D3 dispersion. A covered cell keeps its whole layer, and no barrier to getting through that is counted. Against 15 barriers of small molecules on Ru, Rh, Ir and NiAl, derived from measurements (three are those of functionals that match molecular beams, one of them RPBE), the mean absolute error was 0.41 eV (46% of the mean size) in rev-vdW-DF2, 0.50 (55%) in r²SCAN+rVV10, 0.35 (39%) in optB88-vdW and 0.16 (18%) in RPBE. On average rev-vdW-DF2 put the 7 from the gas 0.56 eV (77%) too low, the 5 splittings on the surface 0.29 eV (31%) too low and the 3 recombinations 0.28 eV (22%) too high. In rev-vdW-DF2, 29 differences between them of over 0.2 eV (0.87 on average) were 58% off, and 86% had the right sign. So rev-vdW-DF2 missed our pass mark (0.2 eV and 25%, with differences under 50% off and 85% right in sign). RPBE met it. Trends between faces are barely tested. No measured case had a halogen, a precursor or a large ligand, or was on Mo or a silicide. That check is of clean faces. Among spectators only two values were checked, water's binding among O on Ru and CO's barrier to burning among O on Rh (with 0.44 of a layer, against the measured 0.5), and the mean absolute error was 0.18 eV (20% of the mean size) in rev-vdW-DF2, 0.33 (37%) in r²SCAN+rVV10, 0.18 (21%) in optB88-vdW and 0.27 (30%) in RPBE. These are too few for a pass."], "members": [{"member": "none", "rev-vdW-DF2": 1.14, "r²SCAN+rVV10": 1.12, "optB88-vdW": 1.22, "RPBE": 1.45}, {"member": "O*, 8 in the cell, or 5.0 a nm²", "rev-vdW-DF2": 1.44, "r²SCAN+rVV10": 1.56, "optB88-vdW": 1.46, "RPBE": 1.37}, {"member": "O*, 12 in the cell, or 7.4 a nm²", "note": "Its own record lists doubts.", "rev-vdW-DF2": 1.06, "r²SCAN+rVV10": 1.23, "optB88-vdW": 1.05, "RPBE": 0.87}], "agreement": {"margin": 0.05, "all methods but RPBE": {"on_each_member's_sign": {"agree": 3, "disagree": 0}, "on_each_pair's_order": {"agree": 2, "disagree": 1}}, "all methods": {"on_each_member's_sign": {"agree": 3, "disagree": 0}, "on_each_pair's_order": {"agree": 1, "disagree": 2}}, "r²SCAN+rVV10 against rev-vdW-DF2": {"on_each_member's_sign": {"agree": 3, "disagree": 0}, "on_each_pair's_order": {"agree": 2, "disagree": 1}, "mean_difference": 0.09, "mean_absolute_difference_as_percent_of_the_mean_size": 8.5, "mean_absolute_difference_in_changes_between_members_as_percent_of_their_mean_size": 50.0}, "optB88-vdW against rev-vdW-DF2": {"on_each_member's_sign": {"agree": 3, "disagree": 0}, "on_each_pair's_order": {"agree": 3, "disagree": 0}, "mean_difference": 0.03, "mean_absolute_difference_as_percent_of_the_mean_size": 3.0, "mean_absolute_difference_in_changes_between_members_as_percent_of_their_mean_size": 23.7}, "RPBE against rev-vdW-DF2": {"on_each_member's_sign": {"agree": 3, "disagree": 0}, "on_each_pair's_order": {"agree": 2, "disagree": 1}, "mean_difference": 0.0167, "mean_absolute_difference_as_percent_of_the_mean_size": 15.7, "mean_absolute_difference_in_changes_between_members_as_percent_of_their_mean_size": 131.6}}}]}